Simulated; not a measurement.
{"formula": "Th2Pd2In", "space_group": "P4/mbm", "property": "relaxed structure and formation energy", "method": {"name": "r²SCAN", "program": "our DFT code", "known_error": "On alloys and other crystals with few anions or none in our tests, it missed measured formation enthalpies by 0.05 eV per atom and volumes by 1.5% on average."}, "notes": ["A learned potential took the relaxation's first steps, and DFT finished it. No distortion of lower symmetry was looked for, except any that an order of spins or orbitals brings, so the crystal may be unstable against one.", "The values with spin–orbit coupling rest on a further run, with no atom moved. All the others leave it out. In our tests on ThN and ThTe, the coupling raised the formation energy by 0.01 eV per atom in our DFT code, but by 0.06 and 0.03 in VASP.", "The hull is built from a list of measured and predicted phases of these elements, in the same method. Most of those were relaxed by a learned potential and then loosely by DFT, which in a few left the potential's cell as it was.", "In our tests the cohesive energies of 22 transition metals missed by 0.4 eV per atom on average, and a compound carries its elements' errors in proportion.", "In our tests the cohesive energies of Th to Cm missed by up to 1 eV per atom.", "The states at the Fermi level are averaged over about 0.1 eV.", "Our list of phases has no other structure of this formula, so none was compared.", "Thorium has no stable isotope, so this crystal is radioactive."], "structure": {"cell": {"a": 7.891, "c": 3.86}, "sites": [["Th", "4g", 0.1759, 0.6759, 0], ["Pd", "4h", 0.372, 0.872, 0.5], ["In", "2b", 0, 0, 0.5]], "relaxed_in": "r²SCAN", "before_relaxation": {"source": "a calculated one from the Open Quantum Materials Database", "space_group": "P4/mbm", "cell": {"a": 7.784, "c": 3.851}, "sites": [["Th", "4g", 0.1742, 0.6742, 0], ["Pd", "4h", 0.3707, 0.8707, 0.5], ["In", "2b", 0, 0, 0.5]]}}, "values": {"formation_energy_eV_per_atom": -0.845, "energy_above_hull_meV_per_atom": 0, "cohesive_energy_eV_per_atom": 5.34, "band_gap_eV": 0.0, "states_at_fermi_level_per_eV_per_atom": 0.7, "unenhanced_sommerfeld_coefficient_mJ_per_K2_per_mol_of_atoms": 1.65, "density_g_per_cm3": 10.94, "volume_Å3_per_atom": 24.04, "magnetic_order": "none", "formation_energy_with_spin_orbit_eV_per_atom": -0.858, "band_gap_with_spin_orbit_eV": 0.0, "states_at_fermi_level_with_spin_orbit_per_eV_per_atom": 0.68, "dimensions_of_bonding": 3, "is_polar": false, "nearest_neighbours_Å": {"Pd–Pd": 2.86, "Th–Pd": 2.92, "Pd–In": 3.1}, "neighbours": {"Th": "6 Pd (2 at 2.92 and 4 at 3.10 Å), 4 In at 3.49 Å and 3 Th (2 at 3.86 and 1 at 3.93 Å)", "Pd": "1 Pd at 2.86 Å, 6 Th (2 at 2.92 and 4 at 3.10 Å) and 2 In at 3.10 Å", "In": "4 Pd at 3.10 Å and 8 Th at 3.49 Å"}, "shortest_distances_of_other_pairs_Å": {"In–In": 3.86}, "lowest_mixture_of_other_formulas": [{"formula": "ThPdIn", "space_group": "P-62m", "share_of_atoms": 0.6, "formation_energy_eV_per_atom": -0.812, "structure_is_by_analogy": true}, {"formula": "ThPd", "space_group": "Pnma", "share_of_atoms": 0.4, "formation_energy_eV_per_atom": -0.765, "structure_is_from": "the Materials Project"}], "energy_above_that_mixture_meV_per_atom": -52}, "notes_on_the_results": {"notes": ["The formation energy is relative to fcc Th, fcc Pd (ferromagnetic in r²SCAN, unlike the real metal; the moments lower it by about 10 meV per atom) and tetragonal In.", "The relaxed crystal is itself among the listed phases, one built by analogy with a form of Ce₂Pd₂In.", "No lower state came from starting with parallel or opposed spins."]}, "run_times": {"relaxation_and_ground_state": ["Our DFT code, r²SCAN single point, 9 runs (10 atoms): from 7 s (160 k-points, light settings) to 1.7 min (160 k-points, spin-polarised, light settings) on 4 vCPUs, summing to 7.5 min.", "Our DFT code, r²SCAN single point, 3 runs (20 atoms, 96 k-points, spin-polarised, light settings): 18 to 46 s each on 16 vCPUs, summing to 98 s.", "Our DFT code, r²SCAN relaxation (10 atoms, 160 k-points, 5 steps): 30 s on 16 vCPUs (Intel Xeon).", "Our DFT code, r²SCAN single point with band energies (10 atoms, 180 k-points, bands at 118 k-points): 9 s on 16 vCPUs (AMD EPYC).", "Our DFT code, r²SCAN single point with density of states (10 atoms, 108 k-points, 864-point k-mesh for the density of states): 26 s on 4 vCPUs (AMD EPYC).", "Our DFT code, r²SCAN+SOC single point with density of states (10 atoms, 108 k-points, 864-point k-mesh for the density of states): 2.7 min on 16 vCPUs (Intel Xeon).", "Together these used 1.9 vCPU-hours."]}}